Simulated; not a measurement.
{"formula": "Ni2InGe", "space_group": "P2_1/m", "property": "optical response and colour of a metal", "method": {"name": "r²SCAN", "program": "dft", "known_error": "In our tests on 21 metals, its reflectance near 633 nm missed the measured one by 4 percentage points in the median, but by 19 to 28 in copper, TiN and AuAl₂, and in an earlier test by 38 in VN."}, "notes": ["The spectrum is that of independent particles, without local fields or spin–orbit coupling. The free electrons' damping isn't calculated, but taken as 0.1 eV. The transitions between bands are smeared by 0.1 eV, and their lifetimes, which would smooth peaks and dips, are left out.", "A reflectance is a flat surface's at normal incidence, and the colour is that of its mirror reflection in daylight. They and ε are means over polarisations. The film is free-standing and has that mean ε, and the sunlight is AM1.5G. The sphere is far smaller than the wavelength, and a value for a range is a mean over photon energy. The dip is the lowest clear local minimum from 390 to 750 nm, and its place is only rough.", "The lowest plasmon is taken as the first energy at which ε₁ rises through zero with an ε₂ under 2, or under 5 if that zero is sharp. The strongest peak of energy loss can lie far higher. Over 8 eV ε₁ often grazes zero, so the plasmon can be many eV wide, and another zero could have counted. Its energy hasn't been tested against measurement."], "structure": {"cell": {"a": 3.814, "b": 5.039, "c": 6.355, "beta": 96.64}, "sites": [["Ni", "4f", 0.203, -0.0008, 0.2003], ["In", "2e", 0.744, 0.25, 0.4234], ["Ge", "2e", 0.3139, 0.25, 0.8981]], "relaxed_in": "r²SCAN", "starting_structure": "a calculated one from the Alexandria database"}, "values": {"unscreened_plasma_energy_of_free_electrons_eV": 6.14, "least_unscreened_plasma_energy_over_polarisations_eV": 4.96, "polarisation_of_plasmon_and_onset": "in the direction in which the crystal conducts best", "lowest_plasmon_eV": 14.54, "interband_onset_eV": null, "reflectance_percent": {"450 nm": 51, "550 nm": 51, "633 nm": 59, "650 nm": 59}, "permittivity_at_633_nm": {"ε1": -6.1, "ε2": 15}, "dip_in_reflectance": {"wavelength_nm": 390, "reflectance_percent": 48}, "interband_ε2": {"0.5 eV": 39, "0.75 eV": 36, "1 eV": 27, "1.25 eV": 20, "1.5 eV": 18, "2 eV": 14, "3 eV": 13, "5 eV": 8.6}, "plasmonic_quality_−ε1/ε2_at_633_nm": 0.4, "colour_CIELAB": {"L*": 78, "a*": 4, "b*": 2, "C*": 5}, "sunlight_absorbed_by_an_opaque_piece_percent": 37, "daylight_through_a_10_nm_film_percent": 32, "width_of_hyperbolic_range_eV": 0.0, "absorption_of_a_small_sphere_in_water_um2_per_um3": {"400 to 700 nm": 16, "700 to 1350 nm": 5.5}, "mean_interband_ε2_from_800_to_2500_nm": 27}, "ground_state": {"method": "r²SCAN", "program": "dft", "energy_above_hull_meV_per_atom": 48, "magnetic_order": "none"}, "notes_on_the_results": {"notes": ["The free electrons' plasma energy is 6.14 eV (7.5 at 14° from a, 5.6 at 21° from c and 5.0 along b). The plasmon is given for light polarised in the direction in which the crystal conducts best. With the transitions between bands, the lowest plasmon lies at 14.54 eV, where that polarisation's ε₁ rises through zero and ε₂, with the free electrons' part, is 0.87.", "For light polarised in the direction in which the crystal conducts best, the ε₂ of the transitions between bands is already over 1 at 0.3 eV, the lowest energy that is looked at, so no onset is given. A clear window, in which it stays under 1 just above the plasmon, is looked for only where the plasmon lies under 5 eV.", "At 633 nm, by axis, ε is −12 + 15i nearly perpendicular to the bc plane, −9.6 + 18i at 5° from c and 3.6 + 13i along b. Depending on the polarisation, the reflectance runs from 42 to 69%, a contrast of 26 points by the unrounded values.", "The absorption of a small sphere of it in water has no strong, clear peak between 0.5 and 5 eV, but rises to 63 μm² per μm³ by 5 eV. The sphere's plasmon needs ε₁ near −3.5 and a small ε₂.", "From 1.39 eV to 4.21 eV, ε₁ is negative for one polarisation and positive for another. But to count as hyperbolic it has to be larger in size than ε₂ in both, and no such range is 0.05 eV wide. Within that stretch it comes nearest at 2.21 eV, where ε is −7.4 + 12i nearly perpendicular to the bc plane and 7.3 + 12i along b."]}, "run_times": {"this_property": ["r²SCAN single point with independent-particle optics (8 atoms, 504 k-points, 252-point k-mesh for the optics, 124 bands, k·p interpolation between the k-points): 2.5 min on 4 vCPUs (AMD EPYC)."]}}